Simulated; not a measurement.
{"formula": "ScCu5Al2", "space_group": "P4/mmm", "property": "Bader charges", "method": {"name": "r²SCAN, with Bader's analysis of the density", "program": "our DFT code", "known_error": "In our tests on over 100 crystals, our DFT code's and VASP's mean charges of an element differed by 0.01 e in the median, and by about 0.3 e at most, in perchlorates, where our DFT code's match a calculation with all the electrons."}, "notes": ["Sites are numbered by element in the order of the structure's list, and are given only where an element's atoms differ by 0.05 e or more.", "A Bader charge is not an oxidation state: in a salt it's usually smaller, and in an alloy it also counts how the atoms share the space.", "Our own script averages the atoms' charges, and gives any maximum of the density on a bond between two like atoms of a non-metal or metalloid to those atoms.", "Electrons between the atoms, as in an electride, count as an atom's unless the density has a maximum there."], "structure": {"cell": {"a": 4.238, "c": 6.016}, "sites": [["Sc", "1a", 0, 0, 0], ["Cu", "1d", 0.5, 0.5, 0.5], ["Cu", "4i", 0, 0.5, 0.2684], ["Al", "1b", 0, 0, 0.5], ["Al", "1c", 0.5, 0.5, 0]], "relaxed_in": "r²SCAN", "starting_structure": "a calculated one from the Open Quantum Materials Database"}, "values": {"mean_charges_e": {"Sc": 1.49, "Cu": -0.72, "Al": 1.06}, "charges_of_unlike_sites_e": {"Cu1": -0.02, "Cu2": -0.9, "Al1": 1.22, "Al2": 0.89}, "mean_basin_volumes_Å3": {"Sc": 10.1, "Cu": 15.5, "Al": 10.3}}, "ground_state": {"method": "r²SCAN", "program": "our DFT code", "energy_above_hull_meV_per_atom": 94, "magnetic_order": "none"}, "run_times": {"this_property": ["Our DFT code, r²SCAN single point with Bader charges (8 atoms, 810 k-points): 45 s on 4 vCPUs (Intel Xeon)."]}}